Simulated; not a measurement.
{"formula": "Eu2ZnCoO2S2", "space_group": "P3m1", "property": "magnetic ground state among collinear orders", "method": {"name": "r²SCAN", "program": "dft", "known_error": "On metals of V to Ni other than oxides and halides in our tests, it told rightly whether a magnet has a net moment or is an antiferromagnet in 82 of 96, made strong magnets' net moments 14% too large on average, and gave moments to 13 of 22 that have no magnetic order. Its competing phases and elements may have used any of our builds. Put on one zero, their energies agreed within 0.13 meV per atom in nine of ten, but about one magnetic run in fifty ended in another state."}, "notes": ["The moments are spins alone, and a site's is that within a sphere whose radius is about 0.4 of its atom's shortest bond.", "A label such as Eu1 counts that element's sites, in the structure's order.", "The polarisation is averaged over about 0.1 eV.", "r²SCAN can make the volume of a compound of divalent Eu 5% too small.", "r²SCAN can give a metal moments that are too large, or that the real one lacks, and can choose the wrong order.", "r²SCAN puts the magnetic metals Cr, Fe and Co too low in energy beside many of their compounds, so this crystal's energy above the hull may be too high."], "caution": "Some of these results are doubtful; see the notes after them.", "values": {"magnetic_order": "ferrimagnetic", "kind_of_order_is_decided_in_this_method": false, "net_moment_μB_per_formula_unit": 11.0, "magnetisation_T": 0.9, "site_moments_μB": {"Eu1": 6.45, "Eu2": 6.49, "Co": -2.04, "O1": -0.16, "O2": -0.05, "S1": -0.13}, "spin_polarisation_at_fermi_level_percent": 100, "whole_band_gap_of_the_insulating_spin_eV": 1.8, "list_of_orders": [{"order": "the ground state's order (spins opposed in none of the Eu1–Eu2 pairs at 5.63 Å, none at 6.24 Å and all of the Co–Eu1 pairs at 3.35 Å)", "energy_meV_per_magnetic_atom": -73}, {"order": "spins opposed in none of the Eu1–Eu2 pairs at 5.63 Å, all at 6.24 Å and all of the Co–Eu1 pairs at 3.35 Å", "energy_meV_per_magnetic_atom": -72}, {"order": "spins opposed in all of the Eu1–Eu2 pairs at 5.63 Å, none at 6.24 Å and all of the Co–Eu1 pairs at 3.35 Å", "energy_meV_per_magnetic_atom": -28}, {"order": "parallel spins", "energy_meV_per_magnetic_atom": 0}]}, "structure": {"cell": {"a": 3.856, "c": 11.041}, "sites": [["Eu", "1a", 0, 0, 0], ["Eu", "1b", "1/3", "2/3", 0.4689], ["Zn", "1c", "2/3", "1/3", 0.7186], ["Co", "1c", "2/3", "1/3", 0.2233], ["O", "1c", "2/3", "1/3", 0.0509], ["O", "1c", "2/3", "1/3", 0.5467], ["S", "1a", 0, 0, 0.2879], ["S", "1b", "1/3", "2/3", 0.796]], "relaxed_in": "r²SCAN", "starting_structure": "a calculated one from the Open Quantum Materials Database"}, "ground_state": {"method": "r²SCAN", "program": "dft", "energy_above_hull_meV_per_atom": 16}, "notes_on_the_results": {"notes": ["By their coarse meshes of k-points, the list's energies can be several meV off.", "The magnetic order is undecided, since the lowest states are too close to rank with confidence. One of them has opposed spins and no net moment, and the values are for another. Spins are opposed in all of the Co–Eu1 pairs at 3.32 Å and in all of the Co–Eu2 pairs at 3.51 Å.", "This is the lowest state found from 20 collinear starts. The list's distances and energies, per Eu or Co atom, are from rougher runs with fewer k-points, on the structure relaxed from parallel spins. With the two compared states relaxed and with the full k-points, this state lies 86 meV per Eu or Co atom below parallel spins. The list leaves out further states, from −27 up.", "It is a half-metal, with its gap in the minority spin. r²SCAN puts europium's filled 4f states too high, which often closes a gap, and then makes its magnetic order and spin polarisation unreliable. In that functional the crystal's electrons nearly fill whole bands, so the real one may well be a semiconductor."]}}